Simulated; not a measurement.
{"formula": "Mg8Zn2Al", "space_group": "Immm", "property": "optical response and colour of a metal", "method": {"name": "r²SCAN", "program": "dft", "known_error": "In our tests on 21 metals, its reflectance near 633 nm missed the measured one by 4 percentage points in the median, but by 19 to 28 in copper, TiN and AuAl₂, and in an earlier test by 38 in VN."}, "notes": ["The spectrum is that of independent particles, without local fields or spin–orbit coupling. The free electrons' damping isn't calculated, but taken as 0.1 eV. The transitions between bands are smeared by 0.1 eV, and their lifetimes, which would smooth peaks and dips, are left out.", "A reflectance is a flat surface's at normal incidence, and the colour is that of its mirror reflection in daylight. They and ε are means over polarisations. The film is free-standing and has that mean ε, and the sunlight is AM1.5G. The sphere is far smaller than the wavelength, and a value for a range is a mean over photon energy.", "The lowest plasmon is taken as the first energy at which ε₁ rises through zero with an ε₂ under 2, or under 5 if that zero is sharp. The strongest peak of energy loss can lie far higher. Over 8 eV ε₁ often grazes zero, so the plasmon can be many eV wide, and another zero could have counted. Its energy hasn't been tested against measurement."], "values": {"unscreened_plasma_energy_of_free_electrons_eV": 5.9, "least_unscreened_plasma_energy_over_polarisations_eV": 5.63, "polarisation_of_plasmon_and_onset": "none, as they are those of the mean ε", "lowest_plasmon_eV": 11.55, "interband_onset_eV": null, "reflectance_percent": {"450 nm": 84, "550 nm": 83, "633 nm": 82, "650 nm": 82}, "permittivity_at_633_nm": {"ε1": -33, "ε2": 26}, "interband_ε2": {"0.5 eV": 109, "0.75 eV": 60, "1 eV": 44, "1.25 eV": 58, "1.5 eV": 59, "2 eV": 24, "3 eV": 6.0, "5 eV": 1.0}, "plasmonic_quality_−ε1/ε2_at_633_nm": 1.3, "colour_CIELAB": {"L*": 93, "a*": 0, "b*": -1, "C*": 1}, "sunlight_absorbed_by_an_opaque_piece_percent": 20, "daylight_through_a_10_nm_film_percent": 14, "width_of_hyperbolic_range_eV": 0.0, "absorption_of_a_small_sphere_in_water_um2_per_um3": {"400 to 700 nm": 6.2, "700 to 1350 nm": 2.3}, "mean_interband_ε2_from_800_to_2500_nm": 61}, "structure": {"cell": {"a": 4.519, "b": 7.242, "c": 13.625}, "sites": [["Mg", "4g", 0, 0.2947, 0], ["Mg", "4i", 0, 0, 0.1558], ["Mg", "8l", 0, 0.2228, 0.34], ["Zn", "4j", 0.5, 0, 0.3154], ["Al", "2b", 0, 0.5, 0.5]], "relaxed_in": "r²SCAN", "starting_structure": "a calculated one from the Alexandria database"}, "ground_state": {"method": "r²SCAN", "program": "dft", "energy_above_hull_meV_per_atom": 38, "magnetic_order": "none"}, "notes_on_the_results": {"notes": ["The free electrons' plasma energy is 5.90 eV (6.2 along a, 5.9 along b and 5.6 along c). With the transitions between bands, the lowest plasmon lies at 11.55 eV, where the mean ε₁ rises through zero and ε₂, with the free electrons' part, is 0.15.", "Up to 8 eV, the mean ε₂ of the transitions between bands has a local peak of 59 at 1.4 eV. It is already over 1 at 0.3 eV, the lowest energy that is looked at, so no onset is given. A clear window, in which it stays under 1 just above the plasmon, is looked for only where the plasmon lies under 5 eV.", "The absorption of a small sphere of it in water has no strong, clear peak between 0.5 and 5 eV, but rises to 163 μm² per μm³ by 5 eV. The sphere's plasmon needs ε₁ near −3.5 and a small ε₂.", "From 1.15 eV to 1.20 eV, ε₁ is negative for one polarisation and positive for another. But to count as hyperbolic it has to be larger in size than ε₂ in both, and no such range is 0.05 eV wide. Within that stretch it comes nearest at 1.16 eV, where ε is 0.46 + 48i along a, −25 + 66i along b and −2.2 + 51i along c."]}, "run_times": {"this_property": ["r²SCAN single point with independent-particle optics (11 atoms, 300 k-points, 150-point k-mesh for the optics, 120 bands, k·p interpolation between the k-points): 2.0 min on 4 vCPUs (Intel Xeon)."]}}